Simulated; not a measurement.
{"formula": "K3Ca4F12", "space_group": "Im-3", "property": "band gap", "method": {"name": "HSE06, without phonons or spin–orbit coupling", "program": "dft", "known_error": "In our tests HSE06 and r²SCAN disagreed on which magnets are half-metals, as on Co₂MnSi and Co₂FeSi, and we have no test of one spin's gap against measurement."}, "notes": ["HSE06 exaggerates a metal's splitting of the spins, and can make a half-metal of one that really has no such gap, or no moments.", "The calculation keeps the crystal's symmetry, so it could miss a gap that needs orbitals or charges to order, or atoms to pair.", "The remaining notes are on the crystal's structure and ground state.", "r²SCAN can give a metal moments that are too large, or that the real one lacks, and can choose the wrong order."], "caution": "The crystal's structure or ground state is in some doubt; see the notes after the results.", "structure": {"cell": {"a": 8.791}, "sites": [["K", "6b", 0, 0.5, 0.5], ["Ca", "8c", 0.25, 0.25, 0.25], ["F", "24g", 0, 0.2281, 0.294]], "relaxed_in": "r²SCAN", "starting_structure": "a calculated one from the Alexandria database"}, "values": {"band_gap_eV": 0.0, "gap_of_one_spin_eV": 9.07}, "ground_state": {"method": "r²SCAN", "program": "dft", "energy_above_hull_meV_per_atom": 84, "band_gap_eV": 0.0, "magnetic_order": "ferromagnetic", "kind_of_order_is_decided_in_this_method": false}, "notes_on_the_results": {"notes": ["It is a half-metal in HSE06: the majority spin has a gap of 9.07 eV, with the Fermi level about 0.4 eV above the gap's lower edge.", "In r²SCAN it is a half-metal too.", "The remaining notes are on the crystal's structure and ground state.", "The magnetic order is undecided, since the lowest states are too close to rank with confidence.", "The crystal's carriers and moments are those of holes in its anions' p bands. A functional without exact exchange spreads such holes too far, and so can a hybrid on the same symmetric structure. A real crystal would probably trap them, on single anions or in bonds between two, and not be a magnetic metal."]}, "run_times": {"this_property": ["HSE06 single point with band energies (19 atoms, 4×4×4 k-mesh, bands at 4 k-points, spin-polarised): 74 s on 16 vCPUs (Intel Xeon)."]}}